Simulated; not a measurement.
{"property": "formation energy and charge levels of a defect in a 2D semiconductor or insulator", "host": "monolayer HfSe₂ (1T)", "formula": "HfSe2", "defect": "Nb on a site of Hf beside a vacancy on a site of Se", "symbol": "Nb_Hf–v_Se", "series": ["Atoms on a site of Hf, beside a vacancy on a site of Se, in monolayer HfSe₂, with what is put in changing", "Monolayers with Nb on the site of a cation beside a vacancy on the site of an anion, with the host changing"], "method": "Plane-wave PAW DFT in our DFT code, on a free-standing monolayer that repeats only in its plane, with no symmetry and no vibrations. r²SCAN+rVV10 made 72 rough relaxations in a cell of 36 sites at one k-point, from different sites, remade bonds, random moves and net spins, and from the lowest neutral shapes among 120 relaxations in a learned potential. The search had no starts from the learned potential PET-MAD. In 3,051 other cases its starts gave a neutral form over 0.1 eV (4% of a typical gap) below the other first starts' in 1.0%, and such a form of another defect in 2.4%. That test covered only neutral states. r²SCAN+rVV10 relaxed the lowest few at each charge in the main cell of 108 sites at Γ, and HSE06, which has no dispersion here, relaxed the lowest few of those, and each charge's shape at the next. r²SCAN+rVV10 also tried HSE06's lowest. rev-vdW-DF2 relaxed only r²SCAN+rVV10's lowest, or failing that HSE06's. Each of these three functionals has its own lattice, which is held. Forces were brought under 0.025 eV/Å. The charges from −2 to +2 were tried. The screened hybrid is a single point on HSE06's structure. It is r²SCAN with a share of exact exchange that follows the sheet's calculated screening, from 8% at short range to 100% at long range. Spin–orbit coupling is only in the values that name it, which are single points with any moment along the normal. Each listed charge's lowest state in the main cell was tested by our DFT code's search for lower electronic states. A charged cell is corrected to a lone defect by our own form of the dielectric-slab correction (after Komsa and others, Phys. Rev. X 4, 031044), with r²SCAN+rVV10's static polarisabilities and the far atoms' potentials.", "lab_check_and_known_error": "This kind missed its lab check for levels, sites and ionisation energies, and passed it for the type of doping. The levels were measured by tunnelling in Mo and W dichalcogenides on substrates, while these sheets are free, and are themselves uncertain by 0.1 to 0.35 eV. With spin–orbit shifts added, HSE06's one-electron levels missed 21 measured depths by 0.30 eV on average (14% of the gap, against a mark of 10%), mostly by being shallower, and ordered 87% of clearly different pairs rightly. Its charge transition levels missed 12 by 0.29 eV (15%), the screened hybrid's by 0.27 (14%), and both ordered only 55% rightly. HSE06 had the measured type of doping in 24 of 26 cases, and the site, shape or spin in 10 of 14, some of them measured on thicker crystals, and two hosts' ionisation energies missed by 3% on average. Before doubtful measurements were set aside those were 25 of 29, 10 of 15 and, for three hosts, 6%. No formation energy was checked against a measurement. In r²SCAN+rVV10, and mostly in Mo and W dichalcogenides, a cell about twice as large moved formation energies and levels by 0.02 eV on average (under 1% of the mean energy or gap), though a shallow carrier's can move by 0.2. In that functional VASP repeated 49 formation energies to 0.02 eV on average (0.7% of their mean size), and 99 levels to under 0.01 eV (0.3% of the gap). In 59 cases from across this kind, a search with three times the starts found an HSE06 state that was over 0.1 eV lower (4% of a typical gap) at 10 of 195 charges, by up to 0.85 eV, though at none in a Mo or W dichalcogenide.", "definitions": "A defect counts as named while its guests stay near their sites and no other atom leaves its own by most of a bond. Other defects of the same atoms, such as swaps, weren't searched in full. Charge transition levels are thermodynamic, between the lowest shapes and spins found at each charge, and include the weakly screened energy of charging a sheet in vacuum. Of the band gaps, only the screened hybrid's and G₀W₀'s have that energy too, so a level just beyond another method's edge (a negative depth) can be inside a free sheet's gap. The screened hybrid's depths can be a few tenths of an eV too large, as its gap is mostly wider than G₀W₀'s and lacks spin–orbit coupling. A substrate or a dielectric would narrow the gap, and make donors and acceptors shallower. A carrier spreads over the cell if its mean weight on the outer half of the atoms is over 60% of that on all. A charge that is only such a carrier isn't counted, and a method that doesn't hold a charge has no value for its levels. A defect that is positive at mid-gap acts as a donor, and one that is negative as an acceptor, while a neutral one may still be a deep trap. There two charges are given where a level lies within 0.1 eV, and a neutral defect's spread carrier counts as given up. The screening length is 2π times the in-plane polarisability. One-electron levels are Kohn–Sham eigenvalues above that method's valence band, aligned by the far atoms with no charge correction. They're among the ten bands on either side of the last filled one, less those that spread over the cell. Without spin or spin–orbit coupling each holds two electrons. HSE06's solid reservoirs have r²SCAN+rVV10's cells, which are scaled to its own minimum unless they hold layers, chains or molecules. In a limit that is rich in one of the host's elements, the monolayer sets the other's, and no further compound is considered. A method in which the monolayer is unstable against its elements has no such limits. Heights count from the bent sheet, and nearest atoms are in Å from the defect's middle, with z along the normal. Moments are Hirshfeld's. A small v is a vacancy.", "notes": ["At the charge -2, HSE06 didn't hold a further electron at the defect.", "The charge +3 wasn't tried, and may be stable too.", "In the screened hybrid the charge -1 is stable over less than 0.15 eV, which is within the method's error."], "host_values": {"lattice_constants_Å": {"HSE06": [3.771], "r²SCAN+rVV10": [3.755], "rev-vdW-DF2": [3.75]}, "bonds_in_HSE06_Å": {"Hf–Se": [2.68]}, "band_gap_eV": {"HSE06": 1.36, "screened hybrid": 2.06, "r²SCAN+rVV10": 0.95, "rev-vdW-DF2": 0.57, "r²SCAN+rVV10 with spin–orbit coupling": 0.78, "G₀W₀ from r²SCAN, on HSE06's structure": 2.03}, "valence_band_from_the_vacuum_eV": {"HSE06": -6.14, "screened hybrid": -6.49, "r²SCAN+rVV10": -5.9, "rev-vdW-DF2": -5.69, "r²SCAN+rVV10 with spin–orbit coupling": -5.71}, "static_screening_length_in_r²SCAN+rVV10_Å": 133.8, "formation_energy_eV_per_formula_unit": {"HSE06": -4.65, "r²SCAN+rVV10": -4.4, "rev-vdW-DF2": -3.82}}, "formation_energy_when_neutral_eV": {"caution": "Some of these results are doubtful; see the notes after them.", "from bcc Nb, hcp Hf and solid Se (P3_121)": {"HSE06": 4.9, "r²SCAN+rVV10": 5.07, "rev-vdW-DF2": 4.5}, "on the two limits": "They are lower bounds, since a guest's own compounds with the host's elements may form first, which can raise them by several eV.", "Hf-rich, with Nb from bcc Nb": {"HSE06": 2.57, "r²SCAN+rVV10": 2.86, "rev-vdW-DF2": 2.58}, "Se-rich, with Nb from bcc Nb": {"HSE06": 0.25, "r²SCAN+rVV10": 0.66, "rev-vdW-DF2": 0.67}, "notes_on_the_results": {"caution": ["The defect overlaps its images, so this value depends on the cell's size. In r²SCAN+rVV10 it moves by +0.23 eV from Γ to the zone's boundary."]}}, "energy_to_part_it_into_its_two_neutral_defects_eV": {"HSE06": 0.84, "r²SCAN+rVV10": 0.6, "rev-vdW-DF2": 0.32}, "charge_with_the_Fermi_level_at_mid_gap": {"HSE06": "+1", "screened hybrid": "+1", "r²SCAN+rVV10": "+1", "rev-vdW-DF2": "+1 or 0"}, "charges_stable_within_the_gap": {"HSE06": [2, 1, 0], "screened hybrid": [2, 1, 0, -1]}, "charge_transition_levels": [{"transition": "(+2/+1)", "from_the_vacuum_eV": {"HSE06": -5.63, "screened hybrid": -5.68, "r²SCAN+rVV10": -5.64, "rev-vdW-DF2": -5.67, "r²SCAN+rVV10 with spin–orbit coupling": -5.63}, "above_the_valence_band_eV": {"HSE06": 0.5, "screened hybrid": 0.81, "r²SCAN+rVV10": 0.25, "rev-vdW-DF2": 0.03, "r²SCAN+rVV10 with spin–orbit coupling": 0.08}, "below_the_conduction_band_eV": {"HSE06": 0.86, "screened hybrid": 1.24, "r²SCAN+rVV10": 0.7, "rev-vdW-DF2": 0.54, "r²SCAN+rVV10 with spin–orbit coupling": 0.7}}, {"transition": "(+1/0)", "from_the_vacuum_eV": {"HSE06": -5.27, "screened hybrid": -5.31, "r²SCAN+rVV10": -5.31, "rev-vdW-DF2": -5.36, "r²SCAN+rVV10 with spin–orbit coupling": -5.3}, "above_the_valence_band_eV": {"HSE06": 0.87, "screened hybrid": 1.18, "r²SCAN+rVV10": 0.59, "rev-vdW-DF2": 0.33, "r²SCAN+rVV10 with spin–orbit coupling": 0.42}, "below_the_conduction_band_eV": {"HSE06": 0.49, "screened hybrid": 0.88, "r²SCAN+rVV10": 0.36, "rev-vdW-DF2": 0.24, "r²SCAN+rVV10 with spin–orbit coupling": 0.36}}, {"transition": "(0/-1)", "caution": "Some of these results are doubtful; see the notes after them.", "from_the_vacuum_eV": {"HSE06": -4.41, "screened hybrid": -4.46, "r²SCAN+rVV10": -4.55, "r²SCAN+rVV10 with spin–orbit coupling": -4.54}, "above_the_valence_band_eV": {"HSE06": 1.73, "screened hybrid": 2.03, "r²SCAN+rVV10": 1.35, "r²SCAN+rVV10 with spin–orbit coupling": 1.17}, "below_the_conduction_band_eV": {"HSE06": -0.37, "screened hybrid": 0.02, "r²SCAN+rVV10": -0.39, "r²SCAN+rVV10 with spin–orbit coupling": -0.39}, "notes_on_the_results": {"caution": ["At the charge -1 the carrier is lower when spread over the cell in HSE06 and r²SCAN+rVV10, where a higher state that holds it is counted."]}}], "agreement_of_the_methods": "HSE06, r²SCAN+rVV10 and rev-vdW-DF2 agree on the sign of the formation energy from the elements, and span 0.57 eV, or 11% of the largest. HSE06, screened hybrid, r²SCAN+rVV10 and rev-vdW-DF2 agree on its charge at mid-gap, though a level lies close to there. From the vacuum, the 4 functionals' (+2/+1) levels span 0.05 eV, or 4% of HSE06's gap. From the vacuum, the 4 functionals' (+1/0) levels span 0.09 eV, or 7% of HSE06's gap. From the vacuum, the 3 functionals' (0/-1) levels span 0.14 eV, or 10% of HSE06's gap.", "states": [{"charge": 2, "method": "HSE06", "net_spin_μB": 1, "structure": "One Nb lies 0.35 Å along the normal and 0.44 Å sideways from a site of Hf, with 5 Se at 2.37, 2.58 (×2) and 2.62 (×2) Å and 4 Hf at 3.57 (×2) and 3.74 (×2) Å. A site of Se is empty, and around it Hf–Hf is 4.32 Å, against 3.77 Å in the perfect sheet. The two sites are 2.68 Å apart. The sheet bends by 0.2 Å across the cell.", "largest_moments_μB": ["Nb 0.74"], "Bader_charges_e": ["Nb +1.62"], "one_electron_levels_in_the_gap_eV": {"HSE06": ["0.21: up, filled, 49% on Nb, 38% on Se, 13% on Hf"], "r²SCAN+rVV10 with spin–orbit coupling": ["0.23: filled", "0.69: empty"]}, "charge_correction_eV": 1.75, "nearest_atoms": ["Nb 0.00 -1.31 -0.47", "Se 0.00 -3.27 -1.81", "Se 1.73 -1.91 1.35", "Se -1.73 -1.90 1.35", "Se 1.77 0.23 -1.63", "Se -1.77 0.23 -1.63", "Hf -2.16 2.55 -0.41", "Hf 2.16 2.55 -0.42", "Hf -1.97 -4.24 0.01", "Hf 1.97 -4.25 0.01", "Se 3.66 1.35 1.36", "Se -3.66 1.35 1.37", "Se -1.88 4.47 1.35", "Se 1.88 4.47 1.35", "Hf 3.70 -0.88 -0.15", "Hf -3.70 -0.88 -0.14", "Se 0.00 3.43 -1.67"]}, {"charge": 1, "method": "HSE06", "net_spin_μB": 2, "structure": "One Nb lies 0.24 Å along the normal and 0.41 Å sideways from a site of Hf, with 5 Se at 2.46, 2.59, 2.62, 2.64 and 2.68 Å and 4 Hf at 3.37, 3.57, 3.65 and 3.73 Å. A site of Se is empty, and around it Hf–Hf is 4.32 Å, against 3.77 Å in the perfect sheet. The two sites are 2.67 Å apart. The sheet bends by 0.2 Å across the cell.", "largest_moments_μB": ["Nb 1.24", "Hf 0.18", "Se 0.08", "Hf 0.07", "Se 0.05"], "Bader_charges_e": ["Nb +1.49"], "one_electron_levels_in_the_gap_eV": {"HSE06": ["0.36: up, filled, 46% on Nb, 37% on Se, 17% on Hf", "0.42: up, filled, 40% on Se, 37% on Nb, 23% on Hf"], "r²SCAN+rVV10 with spin–orbit coupling": ["0.28: filled", "0.31: filled", "0.71: empty"]}, "charge_correction_eV": 0.45, "nearest_atoms": ["Nb -0.02 -1.29 -0.35", "Se 0.05 -3.29 -1.78", "Se 1.77 -1.94 1.40", "Se -1.80 -1.98 1.49", "Se -1.77 0.22 -1.58", "Se 1.79 0.19 -1.65", "Hf -2.15 2.54 -0.38", "Hf 2.18 2.52 -0.45", "Hf -1.83 -4.12 -0.05", "Hf 1.94 -4.25 -0.01", "Hf -3.64 -0.91 -0.06", "Hf 3.68 -0.89 -0.15", "Se 3.68 1.35 1.35", "Se 1.90 4.43 1.33", "Se -3.64 1.36 1.42", "Se -1.85 4.46 1.38", "Se 0.00 3.42 -1.67"], "next_states_found": [{"higher_by_eV": {"HSE06": 0.05}, "net_spin_μB": 2, "structure": "One Nb lies 0.13 Å along the normal and 0.39 Å sideways from a site of Hf, with 5 Se at 2.53, 2.59 (×2) and 2.65 (×2) Å and 4 Hf at 3.42 (×2) and 3.76 (×2) Å. A site of Se is empty, and around it Hf–Hf is 4.33 Å, against 3.77 Å in the perfect sheet. The two sites are 2.67 Å apart. The sheet bends by 0.1 Å across the cell."}]}, {"charge": 0, "method": "HSE06", "net_spin_μB": 3, "structure": "One Nb lies 0.15 Å along the normal and 0.44 Å sideways from a site of Hf, with 5 Se at 2.53, 2.63 (×2) and 2.68 (×2) Å and 4 Hf at 3.33 (×2) and 3.65 (×2) Å. A site of Se is empty, and around it Hf–Hf is 4.32 Å, against 3.77 Å in the perfect sheet. The two sites are 2.68 Å apart. The sheet bends by 0.1 Å across the cell.", "largest_moments_μB": ["Nb 1.65", "Hf 0.23", "Hf 0.23", "Se 0.11", "Hf 0.09", "Hf 0.09", "Se 0.08"], "Bader_charges_e": ["Nb +1.35"], "one_electron_levels_in_the_gap_eV": {"HSE06": ["0.50 (×2): up, filled, 37% on Nb, 37% on Se, 26% on Hf", "0.57: up, filled, 46% on Nb, 33% on Se, 21% on Hf"], "r²SCAN+rVV10 with spin–orbit coupling": ["0.30: filled", "0.36: filled", "0.42: filled"]}, "nearest_atoms": ["Nb 0.00 -1.31 -0.23", "Se 0.00 -3.30 -1.80", "Se 1.76 0.20 -1.58", "Se -1.76 0.20 -1.58", "Se -1.84 -1.97 1.53", "Se 1.84 -1.97 1.53", "Hf -2.16 2.52 -0.41", "Hf 2.16 2.52 -0.41", "Hf -1.82 -4.09 -0.05", "Hf 1.82 -4.09 -0.05", "Hf 3.63 -0.90 -0.06", "Hf -3.63 -0.90 -0.06", "Se 3.67 1.37 1.40", "Se -3.67 1.37 1.40", "Se -1.88 4.46 1.36", "Se 1.88 4.46 1.36", "Se 0.00 3.43 -1.66"], "next_states_found": [{"higher_by_eV": {"HSE06": 0.26}, "net_spin_μB": 1, "structure": "One Nb lies 0.18 Å along the normal and 0.48 Å sideways from a site of Hf, with 5 Se at 2.49, 2.60, 2.62, 2.64 and 2.69 Å and 4 Hf at 3.28, 3.38, 3.62 and 3.70 Å. A site of Se is empty, and around it Hf–Hf is 4.32 Å, against 3.77 Å in the perfect sheet. The two sites are 2.68 Å apart. The sheet bends by 0.1 Å across the cell."}]}, {"charge": -1, "method": "HSE06", "net_spin_μB": 4, "structure": "One Nb lies 0.09 Å along the normal and 0.19 Å sideways from a site of Hf, with 5 Se at 2.61, 2.67 (×2) and 2.71 (×2) Å and 6 Hf at 3.48 (×2), 3.62 (×2) and 3.99 (×2) Å. A site of Se is empty, and around it Hf–Hf is 3.98 Å, against 3.77 Å in the perfect sheet. The two sites are 2.67 Å apart.", "largest_moments_μB": ["Nb 1.96", "Hf 0.24", "Hf 0.24", "Hf 0.18", "Hf 0.18", "Hf 0.11", "Hf 0.11"], "Bader_charges_e": ["Nb +1.24"], "one_electron_levels_in_the_gap_eV": {"HSE06": ["0.61 (×2): up, filled, 42% on Nb, 34% on Se, 23% on Hf", "0.65: up, filled, 46% on Nb, 32% on Se, 21% on Hf", "0.96: up, filled, 45% on Hf, 32% on Se, 22% on Nb"], "r²SCAN+rVV10 with spin–orbit coupling": ["0.39: filled", "0.44 (×2): filled", "0.58: filled"]}, "charge_correction_eV": 0.44, "nearest_atoms": ["Nb 0.00 -1.18 -0.19", "Se 0.00 -3.28 -1.75", "Se 1.84 -2.04 1.54", "Se -1.84 -2.04 1.54", "Se -1.85 0.06 -1.73", "Se 1.85 0.06 -1.73", "Hf -1.99 2.28 -0.35", "Hf 1.99 2.28 -0.35", "Hf 1.81 -4.16 -0.05", "Hf -1.81 -4.16 -0.05", "Hf -3.61 -1.00 -0.09", "Hf 3.61 -1.00 -0.09", "Se -1.84 4.32 1.39", "Se 1.84 4.32 1.39", "Se 3.64 1.22 1.42", "Se -3.64 1.22 1.43", "Se 0.00 3.36 -1.74"], "next_states_found": [{"higher_by_eV": {"HSE06": 0.09}, "net_spin_μB": 0, "structure": "One Nb lies 0.10 Å along the normal and 0.58 Å sideways from a site of Hf, with 5 Se at 2.52, 2.58, 2.60 (×2) and 2.81 Å and 4 Hf at 2.96, 3.35, 3.46 and 3.85 Å. A site of Se is empty, and around it Hf–Hf is 4.32 Å, against 3.77 Å in the perfect sheet. The two sites are 2.67 Å apart."}, {"higher_by_eV": {"HSE06": 0.12}, "net_spin_μB": 2, "structure": "One Nb lies 0.11 Å along the normal and 0.31 Å sideways from a site of Hf, with 5 Se at 2.57, 2.65 (×2) and 2.70 (×2) Å and 4 Hf at 3.41 (×2) and 3.62 (×2) Å. A site of Se is empty, and around it Hf–Hf is 3.88 Å, against 3.77 Å in the perfect sheet. The two sites are 2.67 Å apart."}]}], "lowest_neutral_shapes_of_the_search": [{"method": "r²SCAN+rVV10, roughly, in the small cell", "above_the_lowest_eV": 0.0, "net_spin_μB": 3, "structure": "One Nb lies 0.14 Å along the normal and 0.46 Å sideways from a site of Hf, with 5 Se at 2.52, 2.62, 2.64 and 2.67 (×2) Å and 4 Hf at 3.27, 3.34, 3.63 and 3.70 Å. A site of Se is empty, and around it Hf–Hf is 4.30 Å, against 3.75 Å in the perfect sheet. The two sites are 2.66 Å apart."}, {"method": "r²SCAN+rVV10, roughly, in the small cell", "above_the_lowest_eV": 0.42, "net_spin_μB": 3, "structure": "One Nb lies 0.06 Å along the normal and 0.11 Å sideways from a site of Hf, with 5 Se at 2.64 (×3), 2.65 and 2.67 Å and 6 Hf at 3.56, 3.59, 3.72, 3.76, 3.88 and 3.95 Å. A site of Se is empty, and around it Hf–Hf is 3.98 Å, against 3.75 Å in the perfect sheet. The two sites are 2.67 Å apart."}], "run_times": ["r²SCAN+rVV10 single point in our DFT code (36 atoms): 17 s on 4 vCPUs (AMD EPYC).", "r²SCAN+rVV10 rough relaxations of the search, up to eight in turn, in our DFT code, 17 runs (35 atoms): 50 to 1,983 s each on 4 vCPUs (AMD EPYC 9755).", "relaxations with a learned potential, and not DFT (35 atoms): 2 s on one shared H100.", "r²SCAN+rVV10 single point in our DFT code, 6 runs (107 to 108 atoms): 53 to 252 s each on 16 vCPUs (AMD EPYC, AMD EPYC 9755, Intel Xeon 6975P-C).", "r²SCAN+rVV10 relaxation in our DFT code, 13 runs (107 atoms): 285 to 1,002 s each on 16 vCPUs (AMD EPYC 9755).", "HSE06 single point in our DFT code (108 atoms): 14 s on one H200.", "HSE06 relaxation in our DFT code, 16 runs (107 atoms): 21 to 57 s each on one H100.", "HSE06 search for a lower electronic state in our DFT code, 5 runs (107 atoms): 50 to 173 s each on one H100.", "r²SCAN+rVV10 search for a lower electronic state in our DFT code, 5 runs (107 atoms): 521 to 2,613 s each on 16 vCPUs (AMD EPYC 9755).", "screened hybrid single point in our DFT code (108 atoms): 35 s on one H200.", "screened hybrid single point with a search for a lower electronic state in our DFT code, 4 runs (107 atoms): 137 to 188 s each on one H100.", "rev-vdW-DF2 single point in our DFT code (108 atoms): 38 s on 16 vCPUs (AMD EPYC).", "rev-vdW-DF2 relaxation with a search for a lower electronic state in our DFT code, 4 runs (107 atoms): 333 to 694 s each on 16 vCPUs (AMD EPYC 9755, Intel Xeon 6975P-C).", "r²SCAN+rVV10 spin–orbit single point in our DFT code (108 atoms): 21 s on one H100.", "r²SCAN+rVV10 spin–orbit single point with a search for a lower electronic state in our DFT code, 4 runs (107 atoms): 53 to 59 s each on one H100."]}